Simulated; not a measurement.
{"formula": "PtH2Cl6", "space_group": "C2/c", "property": "lattice thermal conductivity", "of": {"temperature_K": 600}, "method": {"name": "the phonons' Boltzmann equation with three-phonon, four-phonon and isotope scattering, and wave-like tunnelling between branches, on forces from r²SCAN+rVV10", "program": "The DFT code, phono3py 4.13 and FourPhonon 1.3, with our own scripts for the force constants", "known_error": "In our tests near 300 K, some in PBEsol, crystals that were too anharmonic for this method or had imaginary modes came out at 0.3 to 4 times the measured value."}, "notes": ["The crystal is taken as perfectly ordered, and any mixing of its elements on one kind of site, as in a solid solution, would usually lower the conductivity, and greatly if their masses differ widely.", "An element's sites are numbered in the order in which the structure lists them.", "Wavevectors q are in the reciprocal axes of the conventional cell.", "The values leave out spin–orbit coupling.", "The remaining notes are on the crystal's structure and ground state.", "In our tests on compounds of Rh, Ir, Pd, Pt or Au with oxygen or a halogen, the gap in r²SCAN+rVV10 was typically 30 to 50% narrower than HSE06's, which may itself be too wide."], "caution": "Some of these results are doubtful; see the notes after them.", "structure": {"cell": {"a": 13.179, "b": 10.684, "c": 6.014, "beta": 112.8}, "sites": [["Pt", "4e", 0, 0.0809, 0.25], ["H", "8f", 0.1235, 0.4801, 0.8358], ["Cl", "8f", 0.1075, 0.0782, 1.0195], ["Cl", "8f", 0.1123, 0.2304, 0.4933], ["Cl", "8f", 0.1368, 0.4098, 1.0215]], "relaxed_in": "r²SCAN+rVV10", "starting_structure": "a calculated one from the Alexandria database"}, "values": {"conductivity_W_per_m_K": null}, "ground_state": {"method": "r²SCAN+rVV10", "program": "dft", "energy_above_hull_meV_per_atom": 14, "magnetic_order": "none"}, "notes_on_the_results": {"notes": ["The conductivity isn't settled, since at 600 K the calculated widths of its phonons are on average 89.0% of their frequencies, counting none as over 100%, and we trust this perturbation theory only up to 8%. Without four-phonon scattering, whose calculated rates are unsure once they are so high, the mean width would be 15.2%. The fitted force constants give no imaginary phonon.", "Much of the heat would pass by tunnelling between modes, which this method overestimates in a crystal of weakly bound layers, chains or molecules. The solution itself came to 0.92 W/(m K), as a mean over directions. That and the figures below may be far off, and count as no values. In our tests, crystals that were too anharmonic mostly came out at 0.4 to 0.9 times their measured conductivities, but CuI at 4 times. The force constants were fitted to the forces in 78 randomly displaced supercells, with Born charges found by perturbation theory with r²SCAN.", "By direction, the solution came to 0.33 W/(m K) along a, 0.90 along b and 1.54 along c, and its principal values are 0.27, 0.90 and 1.58. The lowest lies 10° from the normal to b and c. The lowest isn't settled, since much of it is tunnelling between modes, which this method overestimates across weakly bound layers or chains. The middle principal value, 0.90, may be too high, since 98% of it is tunnelling between modes, which this method overestimates across weakly bound chains or molecules.", "The heat capacity is 1.73 MJ/(m³ K). In displacements as large as classical thermal motion's, the cubic forces are 29% of the harmonic ones. The strongest bonds set that figure, which says little of a loosely held atom. Over all the modes, most of which carry little heat, the phonons' widths are on average 89.0% of their frequencies, and would be 15.2% without four-phonon scattering. Four-phonon collisions make 74% of the scattering of those that carry the heat.", "Half of the heat is carried by phonons below 23 cm⁻¹, and nine tenths below 96, in a spectrum that reaches 2738 and whose widest gap runs from 482 to 2644. Half is carried by free paths of over 1.1 nm, in modes that hold 0.44% of the heat capacity. Half is carried by phonons that are faster than 1.6 km/s, and half by those that live longer than 0.65 ps. These medians follow whichever modes still carry the heat, so more scattering can raise them.", "By frequency, in steps of 20 cm⁻¹ from zero, the shares of the heat are 36, 44, 7, 0, 2, 2, 1 and 4%, with 2% above 160. By branch, counted from the lowest at each wavevector, the first 6 carry 30, 18, 39, 2, 0 and 0%, and the other 48 together 12%.", "These are the 8 modes with the largest shares of the heat on this mesh of 450 wavevectors, each with its number of equivalent wavevectors, its frequency, speed and lifetime, and their joint share: branch 3 at q = (0, 0, 1/9), ×2, 22 cm⁻¹, 3.4 km/s, 1.6 ps, 4.8%; branch 3 at q = (1/5, 0, 0), ×2, 12 cm⁻¹, 2.2 km/s, 3.4 ps, 3.4%; branch 3 at q = (1/5, 1/5, 0), ×4, 15 cm⁻¹, 1.9 km/s, 2.0 ps, 3.0%; branch 3 at q = (1/5, 0, −1/9), ×2, 23 cm⁻¹, 3.4 km/s, 1.1 ps, 3.0%; branch 3 at q = (1/5, 0, 1/9), ×2, 24 cm⁻¹, 3.1 km/s, 1.6 ps, 2.8%; branch 3 at q = (1/5, 1/5, −1/9), ×4, 27 cm⁻¹, 3.0 km/s, 0.73 ps, 2.7%; branch 3 at q = (0, 1/5, 0), ×2, 14 cm⁻¹, 2.0 km/s, 2.3 ps, 2.5%; branch 1 at q = (0, 0, 1/9), ×2, 9 cm⁻¹, 1.4 km/s, 5.2 ps, 2.4%. The modes nearest Γ also stand for the longer waves that the mesh misses, so their shares, and those of the lowest frequencies, depend on the mesh. The four-phonon rates are sampled at random, so the lifetime and share of a mode that is scattered mostly that way can be far off.", "It would be 24% higher without four-phonon scattering, the same with one isotope of each element, and the same by relaxation times, which treat every collision as resisting the flow. Tunnelling between modes gives 96% of it, or 0.88 W/(m K), which is left out of the shares of the heat above. In grains of 100 nm, whose walls scatter every phonon, it is 0.92 W/(m K), or 100% as much. That includes 0.88 W/(m K) of tunnelling, which was calculated again with the walls' scattering added to the modes' widths. Of the heat in those grains, tunnelling aside, half is carried below 24 cm⁻¹ and nine tenths below 97, and the lowest three branches carry 86%. Tunnelling isn't calculated again for the mean values without four-phonon scattering and with one isotope of each element, but is held at 0.88 W/(m K).", "By the fitted force constants, the lowest optical mode at Γ is 47 cm⁻¹, with 88% of its kinetic energy on Cl (51% on Cl2 and 19% on Cl3) and 12% on Pt; and the lowest mode of the waves that double the cell, at the zone-boundary point q = (1, 0, 0), is 9 cm⁻¹, moving the atoms mostly along b, with 50% of its kinetic energy on Cl (18% on Cl2 and 17% on Cl1) and 49% on Pt. Under 40 cm⁻¹ the fit can be off by tens of cm⁻¹, and can hide a weak instability. A mode can be low because its atoms are heavy, so these shares needn't show which atom is held most loosely.", "At 600 K its phonons are strongly damped. Heat then also shifts their frequencies, which is left out, and can change the value by a third or more. The widths and the four-phonon share may be too high, and the conductivity too low, since the crystal has stiff bonds, with phonons up to 2738 cm⁻¹, and where such bonds swing, as in a molecular ion, this method can overstate four-phonon scattering. Hydrogen's zero-point motion is large, and its effect on the force constants is left out. In our test, r²SCAN gave LiH 1.5 times its measured conductivity, and NaH 3 times a pressed pellet's.", "In its harmonic spectrum, by frozen waves, a mode at Γ or on the zone's boundary is too soft, beside the calculation's noise, to be sure of its frequency or that it's real.", "The remaining notes are on the crystal's structure and ground state.", "The crystal's relaxation moved far from the starting structure."]}, "run_times": {"this_property": ["Drawing of randomly displaced supercells: 2 s on 4 vCPUs (AMD EPYC).", "r²SCAN+rVV10 single point, 82 runs: from 7 s (72 atoms, 4 k-points) to 41 s (90 atoms, 2×2×2 k-mesh) on 16 vCPUs, summing to 22 min.", "r²SCAN DFPT permittivity and Born charges with their ground state (18 atoms, 36 k-points, further k-points of its own for the field's response): 15 s on 16 vCPUs (Intel Xeon).", "phono3py and FourPhonon, phonon Boltzmann transport with three-phonon scattering and randomly sampled four-phonon processes, after a fit of force constants to given forces (18 atoms, 450 three-phonon q-points): 7.3 min on 16 vCPUs (AMD EPYC).", "Together these used 7.9 vCPU-hours."]}}